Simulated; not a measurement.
{"formula": "Mg30ZnFeO32", "space_group": "P4/mmm", "property": "effective masses", "method": {"name": "r²SCAN+U without spin–orbit coupling or phonons, as the bare bands' conductivity masses, averaged over each edge's carriers at 300 K", "program": "The DFT code and BoltzTraP2 26.3.1"}, "notes": ["A carrier's mass is the harmonic mean over directions.", "The distance to the next band is the least at one k-point, among the states within 0.1 eV of the edge.", "The masses are averaged over magnetic domains.", "A density-of-states mass is that of one band with both spins which would hold as many carriers.", "The moments are held in their order, which a real crystal may have lost at 300 K. Another order, even of nearly the same energy, can halve or double a heavy mass.", "Values are capped at 50 mₑ. A heavier mass is only rough, and the interpolation's noise can make it far too light.", "The calculated cell is nearly 32 copies of a smaller one. That folds the bands, so the next band can be the same one, brought from another wavevector.", "These masses can depend strongly on the U, and with the same U two codes differed by a quarter in one of our tests. Real carriers in such a crystal may hop as small polarons, which are left out.", "The remaining notes are on the crystal's structure and ground state.", "In our tests on oxides, the gap in r²SCAN with a U missed measured ones by 0.5 eV on average, and was about as often too wide as too narrow.", "r²SCAN+U can choose the wrong magnetic order, or give one to a crystal that really has none."], "caution": "Some of these results are doubtful; see the notes after them.", "structure": {"cell": {"a": 8.419, "c": 8.431}, "sites": [["Mg", "1a", 0, 0, 0], ["Mg", "1c", 0.5, 0.5, 0], ["Mg", "2e", 0, 0.5, 0.5], ["Mg", "2f", 0, 0.5, 0], ["Mg", "4j", 0.25, 0.25, 0], ["Mg", "4k", 0.2493, 0.2493, 0.5], ["Mg", "8s", 0.25, 0, 0.25], ["Mg", "8t", 0.25, 0.5, 0.2495], ["Zn", "1b", 0, 0, 0.5], ["Fe", "1d", 0.5, 0.5, 0.5], ["O", "2g", 0, 0, 0.2471], ["O", "2h", 0.5, 0.5, 0.2434], ["O", "4i", 0, 0.5, 0.2497], ["O", "4l", 0.25, 0, 0], ["O", "4m", 0.2525, 0, 0.5], ["O", "4n", 0.2491, 0.5, 0], ["O", "4o", 0.2466, 0.5, 0.5], ["O", "8r", 0.25, 0.25, 0.2505]], "relaxed_in": "r²SCAN+U (U = 2.5 eV on Fe)", "starting_structure": "a calculated one from the Materials Project"}, "values": {"electron_mass_mₑ": "over 50", "electron_masses_by_direction_mₑ": {"in the ab plane": "over 50", "along c": "over 50"}, "electron_density_of_states_mass_mₑ": 12, "effective_density_of_conduction_states_at_300_K_per_cm3": 1.1e+21, "distance_to_the_next_conduction_band_of_its_spin_eV": 0.11, "distance_to_the_conduction_bottom_of_the_other_spin_eV": 0.11, "hole_mass_mₑ": "over 50", "hole_masses_by_direction_mₑ": {"in the ab plane": "over 50", "along c": "over 50"}, "hole_density_of_states_mass_mₑ": 13, "effective_density_of_valence_states_at_300_K_per_cm3": 1.2e+21, "distance_to_the_next_valence_band_of_its_spin_eV": 1.87, "distance_to_the_valence_top_of_the_other_spin_eV": 0.99}, "ground_state": {"method": "r²SCAN+U", "program": "dft", "energy_above_hull_meV_per_atom": 5, "magnetic_order": "ferromagnetic", "kind_of_order_is_decided_in_this_method": false}, "notes_on_the_results": {"notes": ["Electrons: 190 mₑ in the ab plane and 560 along c, with a harmonic mean of 250. Their density-of-states mass, that of one band with both spins which would hold as many carriers as all their valleys do, is 12.2 mₑ. At the edge's own wavevector, the next band of its spin lies 0.14 eV higher. Among the states within 0.1 eV of the edge, that vertical distance falls to about 0.11 eV. The other spin's edge lies about 0.11 eV higher.", "Holes: 630 mₑ in the ab plane and 320 along c, with a harmonic mean of 480. Their density-of-states mass, that of one band with both spins which would hold as many carriers as all their valleys do, is 13.2 mₑ. At the edge's own wavevector, the next band of its spin lies 2.04 eV lower. Among the states within 0.1 eV of the edge, that vertical distance falls to about 1.87 eV. The other spin's edge lies about 0.99 eV lower.", "The remaining notes are on the crystal's structure and ground state.", "The lowest calculated mixture of competing phases rests on the fitted energy of Fe, with which that metal's compounds are usually off by 0.1 eV for each of its atoms, and seldom by over 0.3. Alloys and other metal-rich compounds of Fe are left out in r²SCAN+U, and one of them might lower the mixture.", "The magnetic order is undecided, since the lowest states are too close to rank with confidence. The spins lie 8.4 Å or more apart and hardly couple, so they would be paramagnetic at all but the lowest temperatures."], "on_the_method": {"known_error": "We have no test on magnets or on bands as narrow as its electrons' and holes', whose masses depend strongly on the functional and the U, and whose real carriers often hop as small polarons."}}, "run_times": {"this_property": ["r²SCAN+U single point with band energies, 7 runs (64 atoms, 96 k-points, spin-polarised): from 67 s (bands at 24 k-points) to 3.9 min (bands at 160 k-points) on 16 vCPUs (AMD EPYC), summing to 18 min.", "BoltzTraP2, band interpolation and Boltzmann transport (64 atoms, 5 bands, 88 irreducible k-points): 3 s on 4 vCPUs (AMD EPYC).", "Together these used 4.7 vCPU-hours."]}}